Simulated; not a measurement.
{"formula": "Ba3Al4O9", "space_group": "P-1", "property": "point defect", "of": {"defect": "Cl on O's site", "site": ["O", "2i", 0.0386, 0.7902, 0.371]}, "method": {"name": "r²SCAN supercell at one k-point, searched from several starting structures in PBEsol, relaxed in VASP, given its energies by single points in our DFT code, corrected for its size, and set against HSE06's band edges", "program": "VASP 6.6.1 for the supercells' structures, with our DFT code for their energies, our DFT code for the band edges and the permittivity, and pydefect 0.10.1 for the correction", "known_error": "Twenty donors' levels were 0.15 eV from measured ones on average, but the seven deeper than 0.1 eV were 0.4 off and the worst 1.4; formation energies were 0.5 eV off for Schottky and Frenkel pairs, nearly all in halides, and a like calculation of neutral oxygen vacancies was 0.8 eV off. All those tests but the oxygen vacancies' had VASP's energies for the supercells, and not our DFT code's. The cells weren't relaxed again in our DFT code, which would usually change the energies only slightly."}, "notes": ["The remaining notes are on the crystal's structure and ground state.", "The gap in r²SCAN is typically 20 to 30% too narrow, by our tests."], "caution": "Some of these results are doubtful; see the notes after them.", "values": {"host_band_gap_eV": 5.42, "stable_charges": [1, 0], "further_charges_may_be_stable": true, "transition_levels": [{"charges": "+1/0", "above_valence_band_eV": null, "below_conduction_band_eV": null}], "formation_energy_with_fermi_level_at_valence_band_top_eV": {"+1": -2.21, "0": null, "-1": 8.04}, "formation_energy_with_fermi_level_in_mid_gap_eV": 0.5, "growth_for_these_energies": {"favours_the_defect": "most", "chemical_potentials_from_elements_at_0_K_eV": {"Cl": -4.53, "O": -5.59}, "in_equilibrium_with": ["solid BaAl₂O₄ from the Materials Project", "solid Ba₇Al₁₀ from the Materials Project", "solid Ba₃Al₂O₅Cl₂ (structure by analogy)"]}, "unpaired_electrons": {"+1": 0, "0": 1}}, "structure": {"cell": {"a": 6.934, "b": 8.154, "c": 9.764, "alpha": 85.05, "beta": 73.61, "gamma": 73.7}, "sites": [["Ba", "2i", 0.0485, 0.0545, 0.1945], ["Ba", "2i", 0.1764, 0.5607, 0.1523], ["Ba", "2i", 0.3032, 0.2176, 0.4627], ["Al", "2i", 0.2607, 0.7221, 0.433], ["Al", "2i", 0.3338, 0.5581, 0.7323], ["Al", "2i", 0.414, 0.1848, 0.8057], ["Al", "2i", 0.4339, 0.8225, 0.9112], ["O", "2i", 0.0386, 0.7902, 0.371], ["O", "2i", 0.2044, 0.6995, 0.6196], ["O", "2i", 0.2317, 0.382, 0.7913], ["O", "2i", 0.2809, 0.0292, 0.8796], ["O", "2i", 0.2953, 0.6813, 0.8825], ["O", "2i", 0.3101, 0.2308, 0.1939], ["O", "2i", 0.3985, 0.5183, 0.3546], ["O", "2i", 0.4162, 0.7982, 0.0947], ["O", "2i", 0.4236, 0.8656, 0.3731]], "relaxed_in": "r²SCAN", "starting_structure": "a guess, made by putting other elements into another crystal's structure, and relaxing or resizing it with learned potentials"}, "ground_state": {"method": "r²SCAN", "program": "our DFT code", "energy_above_hull_meV_per_atom": 0, "magnetic_order": "none"}, "notes_on_the_results": {"notes": ["Charges from +1 to −1 were calculated, in a supercell of 96 atoms whose images lie 12.1 Å apart. There, at one mean-value k-point, away from Γ, VASP relaxed 13 defect structures with PBEsol, and then, with r²SCAN, the best at each charge that the defect held. A relaxation stops, often at its first step in the second functional, once it is predicted to gain under 4 meV more in the first or 8 meV in the second, and that gain is counted. One that runs out of steps may have up to 50 meV left. The size correction (after Kumagai and Oba) uses a static permittivity of 8.7 to 10.1 by axis. Of three sites it is on the one that is lowest at a charge of +1, by 0.75 and 1.38 eV in PBEsol. Its other charges were started only there, and on another site its levels may differ. Of the nine sites that O has, only three were calculated.", "Aligned by the mean electrostatic potential, HSE06's valence-band top lies 0.78 eV below r²SCAN's, and its conduction-band bottom 0.24 eV above r²SCAN's, whose gap is 4.40 eV with the supercell's settings. Unless it is said below, a deep level stays put while those edges move, so its depth changes by that edge's shift.", "The formation energies and levels are from single points in our DFT code with r²SCAN, at the same k-point, on the structures that VASP relaxed: the perfect cell's and the defect's at charges of +1, 0 and −1, and also as the trapped electron distorts it. The elements' energies are our DFT code's too, as the chemical potentials are. The structures, the spins, the orbitals that decide which states count and the relaxation that follows a capture are VASP's. So are r²SCAN's own gap and band edges above.", "It isn't known whether the defect can turn negative.", "At a charge of +1, it has 1 Al at 2.23 Å and 3 Ba at 2.91 to 3.17 Å, where O had 1 Al at 1.74 Å and 3 Ba at 2.48 to 2.74 Å, and lies 0.3 Å off the site. At a charge of 0 the defect has the localised electron. It is shared by two Ba, which close from 5.70 to 4.98 Å and hold 33% and 17% of its orbital.", "At a charge of −1 it or the atoms near it can rearrange, but the best such structure that was found misses being stable by 0.11 eV where it comes nearest: it has 2 Al at 2.59 to 2.69 Å, 5 O at 2.84 to 3.01 Å and 4 Ba at 2.92 to 3.18 Å, where O had 1 Al at 1.74 Å, 2 Ba at 2.48 to 2.65 Å and 2 O at 2.92 Å, and lies 1.9 Å off the site.", "The following capture's numbers are only for information, and aren't settled, since the energy of one of its two charges isn't. At a charge of 0 the defect can capture a hole from the valence-band top, which frees 4.72 eV. The atoms then move, by 10.6 amu^½ Å in mass-weighted distance, and give 1.19 eV to phonons, so the emission peaks at 3.53 eV. Of that relaxation, 0.41 eV is the correction for the cell's size, mostly for the ions' polarisation beyond it. The motion and its forces are only those within the cell. By the forces that set off that motion, the phonons' mean energy is 39 meV, and so the Huang–Rhys factor is 31. That makes the band 0.50 eV wide at half its height in the cold, and 0.63 eV at 300 K. The two states' parabolas cross 2.6 eV up, which is the classical barrier to capture without light. Any error in HSE06's gap passes into these energies.", "At a charge of 0 the electron is loosely trapped. In our tests such ones came out up to 1.1 eV deeper than in HSE06, so that charge's energy and levels aren't settled.", "These numbers aren't settled, and are only for information. With the Fermi level at the valence-band top, the formation energy came out at 2.51 eV at a charge of 0. A localised carrier's energy is from an orbital of the distorted cell without it, and moves with its band edge from r²SCAN to HSE06. Counted from the valence-band top, the runs put the level (+1/0) at 4.72 eV.", "Cl₂ and O₂ are taken as no richer than at 1000 K and 1 bar, and all else is at 0 K. With the Fermi level less than 2.21 eV above the valence-band top its energy is below zero, so it would form until it had pushed the Fermi level back. The supercell's shape and volume were held, and the strain around this Cl reaches its images, so the formation energies may be too high or too low.", "Only the nearest neighbours are listed, so longer bonds may be left out. HSE06 often makes so wide a gap too narrow, by a few tenths of an eV or, in the widest, by over 2 eV, so levels may lie further from one edge or both than is given, and one just inside the true gap may be missed. The edges' error also passes into the formation energies of charged states, and of those with a shallow or localised carrier."]}, "run_times": {"this_property": ["Our DFT code, r²SCAN single point (32 atoms, 24 k-points): 9 s on 16 vCPUs (AMD EPYC).", "Our DFT code, r²SCAN single point, 5 runs (96 atoms, 1 k-point): from 40 s (charged cell) to 94 s (spin-polarised) on 4 vCPUs (Intel Xeon), summing to 4.7 min.", "Our DFT code, HSE06 single point with band energies (32 atoms, 12 k-points, bands at 1 k-point): 2.8 min on 16 vCPUs (AMD EPYC).", "Our DFT code, r²SCAN single point with band energies (32 atoms, 48 k-points, bands at 4 k-points): 15 s on 16 vCPUs (AMD EPYC).", "Our DFT code, r²SCAN single point with band energies (32 atoms, 48 k-points, bands at 13 k-points): 2.8 min on 4 vCPUs (Intel Xeon).", "Our DFT code, r²SCAN DFPT Γ-point phonons, permittivity and Born charges with their ground state (32 atoms, 24 k-points, further k-points of its own for the field's response): 89 s on 16 vCPUs (AMD EPYC).", "pydefect, finite-size charge corrections, 16 runs: 2 to 4 s each on 4 vCPUs, summing to 47 s.", "Its runs, timed or not, include those on the perfect crystal, and any on an element, but not those behind its hull of competing phases."]}}